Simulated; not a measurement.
{"formula": "Ru3ZnSi2", "space_group": "P4/mmm", "property": "band gap", "method": {"name": "HSE06, without phonons or spin–orbit coupling", "program": "dft", "known_error": "In our tests HSE06 closed several narrow gaps, of up to 0.3 eV, and an optical one of 0.75 eV. A zero can also be false where the real crystal has a lower symmetry."}, "structure": {"cell": {"a": 2.914, "c": 8.965}, "sites": [["Ru", "1a", 0, 0, 0], ["Ru", "2g", 0, 0, 0.315], ["Zn", "1d", 0.5, 0.5, 0.5], ["Si", "2h", 0.5, 0.5, 0.1686]], "relaxed_in": "r²SCAN", "starting_structure": "a calculated one from the Alexandria database"}, "values": {"band_gap_eV": 0.0}, "ground_state": {"method": "r²SCAN", "program": "dft", "energy_above_hull_meV_per_atom": 2, "band_gap_eV": 0.0, "magnetic_order": "none"}, "run_times": {"this_property": ["HSE06 single point with band energies (6 atoms, 243 k-points, bands at 9 k-points): 15 s on 16 vCPUs (AMD EPYC)."]}}